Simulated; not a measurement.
{"property": "binding of a point defect to a dislocation", "host": "SiC", "host_structure": "4H", "dislocation": "basal 30° Shockley partial", "burgers_vector": "1/3⟨1-100⟩, 1.78 Å long", "line": "⟨11-20⟩", "glide_plane": "(0001)", "core": "C core", "form": "glide set, with its core atoms paired along the line", "defect": "In in place of Si", "series": ["Substitutes for Si, and its vacancy, at the basal 30° Shockley partial (C core) in 4H-SiC, by defect", "In in place of Si at the dislocations of 4H-SiC, by dislocation"], "definition": "The defect's energy in the perfect crystal less that at its best place found at the core, each over the same cell without it, so that a positive value means attraction. The defect is defined by the atoms added and removed, and may take any shape. The main value has the Fermi level at the middle of each method's own gap, and on each side the charge that HSE06 makes stable there, among those found. The cores' own bands keep their filling.", "cell": "A periodic cell of 896 atoms, 12.3 Å long along the line, has two straight dislocations of opposite sign, joined by a ribbon of single Shockley stacking fault. Each lies 17 Å from the nearest other, and the cell was strained to cancel its mean stress, except along the line. The two cores are chemically unlike. One dislocation takes the defect.", "method": "Plane-wave PAW DFT in our DFT code, at 0 K, with no vibrations or spin–orbit coupling. Every run has a cutoff of 330 eV (the middle of its fade, and below the program's default for many elements) and Gaussian smearing of 0.01 eV. r²SCAN relaxed the structures, at its own lattice. The values in HSE06 and a dielectric-dependent r²SCAN hybrid (15.1% exact exchange, which is 1/ε∞ in r²SCAN) are single points on those. Each supercell's energy follows our DFT code's search for lower electronic states, magnetic ones included. The reference is a perfect supercell of 896 atoms with the same length along the line. Forces are under 0.02 eV/Å, at the k-point (¼, ¼, ¼). Charged cells have Kumagai and Oba's correction, with r²SCAN's static permittivity (a mean of 10.0), and the two cells are aligned by the potential at the atoms farthest from the cores. A charge counts only where our own test finds its carriers bound to the defect, and not spread through the cell or along a core. A carrier that only a hybrid's own relaxation would trap is missed.", "search": "At the core the learned potential PET-MAD made 68 relaxations, from unlike sites and from random leaps. At each charge of the main search another learned potential relaxed 47 starts. DFT relaxed 14 structures: the lowest of those and some sites picked for their strain or bonding, and at other charges its own lowest and some with a bond opened. The perfect crystal was searched likewise, with 12 in DFT.", "known_errors": "This kind of calculation missed its small check against measurements. In Si, r²SCAN binds neutral O 44% and neutral B 90% more strongly than measured, and neutral Au 53% more weakly, though measurements average over sites. A weaker check of sites, mostly against images of nitride alloys, passed with 9 of 10: in eight cases in GaN, AlN and diamond (four from one experiment) r²SCAN puts the solute on the observed side of the core, as its size alone would, and in GaN it picks the dislocation that gathers more Al, but not the one that gathers more Mg. Binding energies in other hosts, and the charge levels, are unchecked. In 15 repeats, a cell with 1.8 times the atoms changed r²SCAN's binding by 0.025 eV (3%) on average, and by up to 0.08 eV (20%) for a charged dopant in GaAs. In 5, a longer line changed it by 0.016 eV (1%) on average. In 29 random cases, two searches from different seeds, one twice as wide and neither with exchanges of atoms, gave main values within 0.05 eV in 25. For a vacancy and an interstitial in SiC they differed by 0.6 and 0.7 eV (19 and 66%). In 6 cases the energy at some charge differed by over 0.1 eV, so the other charges and the levels are less sure. On 67 bindings in 14 semiconductors, r²SCAN in VASP differed by 0.024 eV (2%) on average, and at most by 0.18 eV (43%), for Cu in InP. That leaves out five in which VASP ended in another spin state, and those in which it gave no value. In 58 tests of r²SCAN, PBEsol and RPBE on small cells, these settings gave forces within 0.5% of those at 600 eV with the default cores.", "charge": {"at_the_core": -1, "in_the_perfect_crystal": -1}, "binding_energy_eV": {"r²SCAN": 0.93, "HSE06": 0.92, "dielectric-dependent r²SCAN hybrid": 0.94}, "agreement": "All find attraction. They span 0.02 eV, or 2% of their mean size.", "by_charge": {"+3": {"r²SCAN at the core": "not calculated", "r²SCAN in the perfect crystal": "leaves holes in a band"}, "+2": {"r²SCAN at the core": "not calculated", "r²SCAN in the perfect crystal": "leaves holes in a band"}, "+1": {"r²SCAN at the core": "changes the other dislocation's bonds, probably by passing carriers to it", "r²SCAN in the perfect crystal": "leaves holes in a band"}, "0": {"r²SCAN at the core": "4 C at 2.12–2.25 Å, 1.0 μB", "r²SCAN in the perfect crystal": "4 C at 2.11–2.16 Å, 1.0 μB", "binding_eV": {"r²SCAN": 1.45, "HSE06": 1.57}}, "−1": {"r²SCAN at the core": "4 C at 2.15–2.19 Å, 0.0 μB", "r²SCAN in the perfect crystal": "4 C at 2.12–2.13 Å, 0.0 μB", "binding_eV": {"r²SCAN": 0.93, "HSE06": 0.92}}}, "charge_levels": {"about": "Transitions between the charges that count, in eV above the perfect crystal's valence edge, so with no shallow, hydrogen-like ones. HSE06 has only the charges that r²SCAN makes stable in or near its gap, at the core or in the crystal. The core's are given only within the window in which the clean core stays neutral, as judged by the clean array's bands and by opening a bond to trap two carriers. Here it's narrowed by a deeper trap, which separate runs found by relaxing a guest's charged form without the guest.", "r²SCAN": {"crystal's_gap": 2.61, "in_the_perfect_crystal": {"0/−1": 0.22}, "window": [0.44, 1.7], "at_the_core": {"0/−1": 0.75}, "binding_eV_with_the_Fermi_level_at_the_window's_ends": [1.24, 0.93]}, "HSE06": {"crystal's_gap": 3.14, "in_the_perfect_crystal": {"0/−1": 0.37}, "window": [0.46, 2.39], "at_the_core": {"0/−1": 1.03}, "binding_eV_with_the_Fermi_level_at_the_window's_ends": [1.49, 0.92]}}, "by_place": {"about": "r²SCAN's binding at each unlike place that it relaxed, with the charge −1 there and in the perfect crystal. The crystal has hexagonal and cubic sites, and the reference is the lower, so a place of the other sort includes their difference.", "columns": ["x from the core's middle (Å)", "y", "the clean site's volume (% over the crystal's)", "nearest atoms", "binding (eV)"], "rows": [[1.4, 0.2, 11.6, "4 C at 2.15–2.19 Å", 0.93], [-0.4, 2.7, 6.1, "4 C at 2.12–2.18 Å", 0.89], [-1.5, 0.3, 9.1, "4 C at 2.14–2.18 Å", 0.7], [-8.5, 7.9, -0.7, "4 C at 2.13–2.14 Å", 0.07, "between the dislocations"], [1.6, 0.3, 1.2, "4 C at 2.08–2.15 Å", -0.3], [-4.4, 0.4, -3.1, "4 C at 2.07–2.13 Å", -0.69]]}, "structures_in_r²SCAN": {"about": "Of the main states. Atoms are given in Å from the guest, with z along the line, and at the core y normal to (0001). The crystal's nearest neighbours are 1.89 Å apart. A Löwdin charge depends on its basis, and suits only a comparison of the two places.", "clean_core": {"period_ang": 6.16, "in_6.16_ang_of_line": {"rings_of_3_4_5_or_7_atoms": {"5": 3}, "atoms_without_their_four_usual_neighbours": {"C bonded to 1 C and 3 Si": 2}}, "shortest_and_longest_bonds_ang": {"Si–C": [1.81, 1.98], "C–C": [1.74, 1.74]}, "least_and_greatest_bond_angle_deg": [89, 128]}, "at_the_core": {"ang_from_the_core's_middle": 1.5, "side": "level with its middle", "clean_site's_Voronoi_volume_percent_over_the_crystal's": 11.6, "clean_site's_neighbours": {"C": 4}, "electron's_potential_energy_at_the_clean_site_over_the_far_atoms'_eV": -0.25, "nearest_atoms": "4 C at 2.15–2.19 Å", "ang_off_its_site": 0.14, "host_atoms_that_moved_over_0.3_bonds": 0, "Lowdin_charge_e": 0.64, "moment_added_to_the_cell_muB": 0.0, "charge_correction_eV": 0.07, "atoms": ["In 0.00 0.00 0.00", "C 1.10 -0.65 -1.72", "C -0.11 2.13 -0.37", "C -1.64 -0.86 1.15", "C 1.22 -0.69 1.68", "Si 0.83 2.58 1.19", "Si -1.49 -2.57 0.45", "Si 0.18 -0.01 3.01", "Si 1.16 -2.48 -1.43", "Si 2.83 0.04 1.47", "Si -3.13 0.02 0.68", "Si 0.22 0.01 -3.21", "C -1.48 -0.78 2.77", "Si -1.91 2.54 -0.59", "Si 2.79 0.05 -1.65", "Si 1.20 -2.52 1.71", "Si 0.83 2.59 -1.88", "C -0.06 1.90 2.72", "C -0.62 -3.06 -1.23"]}, "in_the_perfect_crystal": {"nearest_atoms": "4 C at 2.12–2.13 Å", "ang_off_its_site": 0.01, "host_atoms_that_moved_over_0.3_bonds": 0, "Lowdin_charge_e": 0.66, "moment_added_to_the_cell_muB": 0.0, "charge_correction_eV": 0.07, "atoms": ["In 0.00 0.00 0.00", "C -1.01 -0.72 1.73", "C -1.01 -0.72 -1.73", "C 2.00 -0.72 0.00", "C 0.00 2.13 0.00", "Si -0.03 -0.02 -3.10", "Si -0.03 -0.02 3.10", "Si 2.71 -0.02 -1.54", "Si 2.71 -0.02 1.54", "Si 1.78 2.56 0.00", "Si -2.69 -0.02 -1.57", "Si -2.69 -0.02 1.57", "Si -0.89 2.56 1.54", "Si -0.89 2.56 -1.54", "Si 1.81 -2.54 0.00", "Si -0.91 -2.54 -1.57", "Si -0.91 -2.54 1.57"]}}, "run_times": ["r²SCAN relaxation of the host alone in the dipole's cell, with a search for lower electronic states, in our DFT code (896 atoms): 552 s on 32 vCPUs (AMD EPYC).", "a search of a defect's sites and shapes, with the learned potential PET-MAD, 2 runs (896 atoms): 136 to 203 s each on 16 vCPUs (AMD EPYC).", "r²SCAN relaxation of the defect in the dipole's cell, with a search for lower electronic states, in our DFT code, 14 runs (896 atoms): 33 to 287 s each on one H100.", "relaxations with a learned potential, and not DFT, 8 runs (896 atoms): 6 to 16 s each on one shared H100.", "HSE06 single point of the defect in the dipole's cell, with a search for lower electronic states, in our DFT code, 2 runs (896 atoms): 63 to 71 s each on one H100.", "HSE06 single point of the host alone in the dipole's cell, with a search for lower electronic states, in our DFT code (896 atoms): 57 s on one H200.", "r²SCAN relaxation of carriers that the clean core traps, in the dipole's cell, with a search for lower electronic states, in our DFT code, 2 runs (896 atoms): 652 to 792 s each on 32 vCPUs (AMD EPYC).", "HSE06 single point of carriers that the clean core traps, in the dipole's cell, with a search for lower electronic states, in our DFT code (896 atoms): 57 s on one H200.", "dielectric-dependent r²SCAN hybrid single point of the defect in the dipole's cell, with a search for lower electronic states, in our DFT code (896 atoms): 87 s on one H100.", "dielectric-dependent r²SCAN hybrid single point of the host alone in the dipole's cell, with a search for lower electronic states, in our DFT code (896 atoms): 78 s on one H200.", "r²SCAN relaxation of the host alone in the perfect supercell, with a search for lower electronic states, in our DFT code (896 atoms): 455 s on 32 vCPUs (AMD EPYC).", "r²SCAN relaxation of the defect in the perfect supercell, with a search for lower electronic states, in our DFT code, 11 runs (896 atoms): 35 to 163 s each on one H100.", "r²SCAN relaxation of the defect in the perfect supercell, with a search for lower electronic states, in our DFT code (896 atoms): 3,800 s on 32 vCPUs (AMD EPYC 9755).", "HSE06 single point of the defect in the perfect supercell, with a search for lower electronic states, in our DFT code, 2 runs (896 atoms): 63 to 84 s each on one H100.", "HSE06 single point of the host alone in the perfect supercell, with a search for lower electronic states, in our DFT code (896 atoms): 61 s on one H200.", "dielectric-dependent r²SCAN hybrid single point of the defect in the perfect supercell, with a search for lower electronic states, in our DFT code (896 atoms): 88 s on one H100.", "dielectric-dependent r²SCAN hybrid single point of the host alone in the perfect supercell, with a search for lower electronic states, in our DFT code (896 atoms): 88 s on one H100."]}